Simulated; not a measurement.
{"formula": "Na4CuAuAs2", "space_group": "C2/m", "property": "lattice thermal conductivity", "of": {"temperature_K": 600}, "method": {"name": "the phonons' Boltzmann equation with three-phonon, four-phonon and isotope scattering, and wave-like tunnelling between branches, on forces from r²SCAN", "program": "The DFT code, phono3py 4.13 and FourPhonon 1.3, with our own scripts for the force constants", "known_error": "In our tests near 300 K, some in PBEsol, crystals that were too anharmonic for this method or had imaginary modes came out at 0.3 to 4 times the measured value."}, "notes": ["Cu and Au are ordered here on sites with like surroundings, over which a real sample may mix them at random. The conductivity is the ordered model's. Scattering by disorder is left out, so the disordered alloy's may be several times lower, above all where it mixes unlike masses.", "Wavevectors q are in the reciprocal axes of the conventional cell.", "The values leave out spin–orbit coupling.", "The remaining notes are on the crystal's structure and ground state.", "With spin–orbit coupling a gap in r²SCAN is usually too narrow, so it needn't be nearer the real one than the gap without."], "caution": "Some of these results are doubtful; see the notes after them.", "values": {"conductivity_W_per_m_K": null}, "structure": {"cell": {"a": 7.168, "b": 8.799, "c": 5.432, "beta": 91.37}, "sites": [["Na", "8j", 0.1483, 0.3235, 0.2533], ["Cu", "2a", 0, 0, 0], ["Au", "2c", 0, 0, 0.5], ["As", "4i", 0.2791, 0, 0.2313]], "relaxed_in": "r²SCAN", "starting_structure": "a calculated one from the Open Quantum Materials Database"}, "ground_state": {"method": "r²SCAN", "program": "dft", "energy_above_hull_meV_per_atom": 0, "magnetic_order": "none"}, "notes_on_the_results": {"notes": ["The conductivity isn't settled, since in displacements as large as thermal motion's at 600 K the cubic forces are 35.5% of the harmonic ones, and we trust force constants of the lattice at rest only up to 30%. The fitted force constants give no imaginary phonon.", "Its phonons' widths are on average 8.0% of their frequencies, where we trust this perturbation theory only up to 8%. The solution itself came to 0.79 W/(m K), as a mean over directions. That and the figures below may be far off, and count as no values. In our tests, crystals that were too anharmonic mostly came out at 0.4 to 0.9 times their measured conductivities, but CuI at 4 times. The force constants were fitted to the forces in 178 randomly displaced supercells, with Born charges found by perturbation theory with r²SCAN.", "By direction, the solution came to 0.78 W/(m K) along a, 0.71 along b and 0.89 along c, and its principal values are 0.71, 0.76 and 0.90. The lowest lies along b.", "The heat capacity is 1.91 MJ/(m³ K). In displacements as large as classical thermal motion's, the cubic forces are 35% of the harmonic ones. The strongest bonds set that figure, which says little of a loosely held atom. Over all the modes, most of which carry little heat, the phonons' widths are on average 8.0% of their frequencies. Four-phonon collisions make 19% of the scattering of those that carry the heat.", "Half of the heat is carried by phonons below 33 cm⁻¹, and nine tenths below 124, in a spectrum that reaches 283 and whose widest gap runs from 230 to 272. Half is carried by free paths of over 8.4 nm, in modes that hold 0.78% of the heat capacity. Half is carried by phonons that are faster than 1.8 km/s, and half by those that live longer than 4.3 ps. These medians follow whichever modes still carry the heat, so more scattering can raise them.", "By frequency, in steps of 20 cm⁻¹ from zero, the shares of the heat are 21, 40, 14, 8, 3, 4, 3 and 3%, with 5% above 160. By branch, counted from the lowest at each wavevector, the first 6 carry 25, 28, 24, 4, 3 and 1%, and the other 18 together 15%.", "These are the 8 modes with the largest shares of the heat on this mesh of 1,386 wavevectors, each with its number of equivalent wavevectors, its frequency, speed and lifetime, and their joint share: branch 3 at q = (1/9, 0, 0), ×2, 19 cm⁻¹, 3.6 km/s, 20 ps, 2.6%; branch 2 at q = (1/9, 0, 0), ×2, 14 cm⁻¹, 2.7 km/s, 31 ps, 2.2%; branch 3 at q = (0, 1/7, 0), ×2, 20 cm⁻¹, 3.5 km/s, 17 ps, 2.2%; branch 2 at q = (1/9, 1/7, 0), ×4, 18 cm⁻¹, 2.3 km/s, 20 ps, 2.0%; branch 2 at q = (0, 0, 1/11), ×2, 15 cm⁻¹, 2.6 km/s, 25 ps, 1.9%; branch 1 at q = (1/9, 1/7, 0), ×4, 16 cm⁻¹, 2.4 km/s, 17 ps, 1.8%; branch 3 at q = (1/9, 1/7, 0), ×4, 24 cm⁻¹, 3.0 km/s, 11 ps, 1.7%; branch 1 at q = (0, 1/7, 1/11), ×4, 17 cm⁻¹, 2.4 km/s, 16 ps, 1.6%. The modes nearest Γ also stand for the longer waves that the mesh misses, so their shares, and those of the lowest frequencies, depend on the mesh. The four-phonon rates are sampled at random, so the lifetime and share of a mode that is scattered mostly that way can be far off.", "It would be 20% higher without four-phonon scattering, the same with one isotope of each element, and the same by relaxation times. Tunnelling between modes gives 24% of it, or 0.19 W/(m K), which is left out of the shares of the heat above. Our own correction for the longest sound waves, which phono3py's mesh samples poorly, gives 9% of the conductivity. In grains of 100 nm, whose walls scatter every phonon, it is 0.70 W/(m K), or 89% as much. That includes 0.19 W/(m K) of tunnelling, which was calculated again with the walls' scattering added to the modes' widths. Of the heat in those grains, tunnelling aside, half is carried below 37 cm⁻¹ and nine tenths below 135, and the lowest three branches carry 73%. With tunnelling, the conductivity within such a grain is 0.67 W/(m K) along a, 0.62 along b and 0.80 along c. Tunnelling isn't calculated again for the mean values without four-phonon scattering and with one isotope of each element, but is held at 0.19 W/(m K).", "By the fitted force constants, the lowest optical mode at Γ is 64 cm⁻¹, moving the atoms mostly along b, with 59% of its kinetic energy on Au, 17% on As and 14% on Cu; and the lowest mode of the waves that double the cell, at q = (0, 0, 1/2), is 39 cm⁻¹, moving the atoms mostly along b, with 85% of its kinetic energy on Au. Under 40 cm⁻¹ the fit can be off by tens of cm⁻¹, and can hide a weak instability. A mode can be low because its atoms are heavy, so these shares needn't show which atom is held most loosely.", "At 600 K its phonons are strongly damped. Heat then also shifts their frequencies, which is left out, and can change the value by a third or more.", "A separate calculation of its harmonic spectrum, by frozen waves, found no imaginary mode at its own wavevectors.", "The remaining notes are on the crystal's structure and ground state.", "At its size, the gap in r²SCAN is typically 20 to 40% too narrow, by our tests, and can be under half the real one."]}, "run_times": {"this_property": ["Drawing of randomly displaced supercells: 1 s on 4 vCPUs (AMD EPYC).", "r²SCAN single point, 70 runs: from 5 s (24 atoms, 24 k-points) to 25 s (40 atoms, 9 k-points) on 16 vCPUs, summing to 14 min.", "r²SCAN single point, 112 runs: from 8 s (24 atoms, 12 k-points) to 40 s (32 atoms, 12 k-points) on 4 vCPUs (AMD EPYC), summing to 33 min.", "r²SCAN DFPT permittivity and Born charges with their ground state (8 atoms, 144 k-points, 624-point k-mesh for the density and further k-points of its own for the field's response): 2.5 min on 16 vCPUs (Intel Xeon).", "phono3py and FourPhonon, phonon Boltzmann transport with three-phonon scattering and randomly sampled four-phonon processes, after a fit of force constants to given forces (8 atoms, 1,386 three-phonon q-points): 7.3 min on 16 vCPUs (AMD EPYC).", "Together these used 8.5 vCPU-hours."]}}